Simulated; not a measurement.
{"formula": "InS", "space_group": "C2/m", "property": "lattice thermal conductivity", "of": {"temperature_K": 300}, "method": {"name": "the phonons' Boltzmann equation with three-phonon, four-phonon and isotope scattering, and wave-like tunnelling between branches, on forces from r²SCAN+rVV10", "program": "The DFT code, phono3py 4.13 and FourPhonon 1.3, with our own scripts for the force constants", "known_error": "In our test of r²SCAN+rVV10 near 300 K on 14 crystals of layers or chains, and none of molecules, it was typically a factor of 1.4 from the measured value, and mostly too high."}, "notes": ["The conductivity is a mean over directions, for the perfect lattice as it is at 0 K, whether or not that survives to this temperature.", "The force constants were fitted to the forces in 192 randomly displaced supercells, with Born charges found by perturbation theory with r²SCAN.", "Across weak bonds the value is the least sure: in three layered crystals, other random supercells moved it by 11 to 24%, and the ratio of the best direction to the worst by up to 37%.", "The strongest bonds set the cubic forces' share, which says little of a loosely held atom.", "The carriers' medians are weighted by the heat that each mode carries, and that of the free path needn't be the product of the other two. These medians follow whichever modes still carry the heat, so more scattering can raise them.", "The carriers' speed along a direction is only its part that way, and the figures that name no direction are of the mean.", "Branches are counted from the lowest at each wavevector.", "The phonons' mesh has 4,046 wavevectors, and a listed mode's share of the heat is that of all its equivalent wavevectors together. The modes nearest Γ also stand for the longer waves that the mesh misses, so their shares, and those of the lowest frequencies, depend on the mesh.", "Tunnelling between branches is in the conductivity, and is left out of the shares of the heat and of the medians.", "The grains' walls are taken to scatter every phonon. The values by axis within one grain include tunnelling.", "Wavevectors q are in the reciprocal axes of the conventional cell.", "The remaining notes are on the crystal's structure and ground state.", "The gap in r²SCAN+rVV10 is typically 20 to 30% too narrow, by our tests."], "values": {"conductivity_W_per_m_K": 5.6, "conductivity_by_axis_W_per_m_K": {"a": 8.4, "b": 6.6, "c": 2.6}, "principal_conductivities_W_per_m_K": [1.9, 6.6, 8.4], "isotopically_pure_conductivity_W_per_m_K": 5.7, "conductivity_in_100_nm_grains_W_per_m_K": 3.5, "conductivity_by_axis_within_one_100_nm_grain_W_per_m_K": {"a": 5.1, "b": 4.2, "c": 1.6}, "frequency_below_which_heat_is_carried_in_100_nm_grains_cm-1": {"50%": 61, "90%": 118}, "percent_of_heat_by_the_lowest_three_branches_in_100_nm_grains": 56, "lattice_thermal_diffusivity_mm2_per_s": 3.4, "isochoric_heat_capacity_MJ_per_m3_K": 1.64, "heat_carriers": {"median_free_path_nm": 38, "median_speed_km_per_s": 2.2, "median_lifetime_ps": 16, "percent_of_heat_capacity_that_carries_half_the_heat": 1.5}, "heat_carriers_along_the_best_direction": {"median_speed_km_per_s": 2.1, "median_lifetime_ps": 17, "percent_of_heat_capacity_that_carries_half_the_heat": 0.78}, "heat_carriers_along_the_worst_direction": {"median_speed_km_per_s": 1.1, "median_lifetime_ps": 16, "percent_of_heat_capacity_that_carries_half_the_heat": 0.75}, "frequency_below_which_heat_is_carried_cm-1": {"50%": 44, "90%": 105}, "percent_of_heat_by_frequency_cm-1": {"0 to 20": 13, "20 to 40": 31, "40 to 60": 20, "60 to 80": 12, "80 to 100": 12, "100 to 120": 6, "120 to 140": 0, "140 to 160": 1, "over 160": 5}, "percent_of_heat_by_branch": {"1": 16, "2": 23, "3": 30, "4": 13, "5": 12, "6": 3, "7 to 12": 2}, "modes_that_carry_the_most_heat": [{"branch": 3, "at": "q = (1/7, 0, −1/17)", "equivalent_wavevectors": 2, "frequency_cm-1": 24, "speed_km_per_s": 5.1, "lifetime_ps": 150, "percent_of_heat": 2.8}, {"branch": 3, "at": "q = (1/7, 1/17, 0)", "equivalent_wavevectors": 4, "frequency_cm-1": 28, "speed_km_per_s": 4.3, "lifetime_ps": 92, "percent_of_heat": 2.3}, {"branch": 3, "at": "q = (0, 1/17, 0)", "equivalent_wavevectors": 2, "frequency_cm-1": 20, "speed_km_per_s": 4.0, "lifetime_ps": 150, "percent_of_heat": 2.0}, {"branch": 3, "at": "q = (1/7, 0, 0)", "equivalent_wavevectors": 2, "frequency_cm-1": 22, "speed_km_per_s": 5.0, "lifetime_ps": 99, "percent_of_heat": 1.7}, {"branch": 3, "at": "q = (1/7, 1/17, −1/17)", "equivalent_wavevectors": 4, "frequency_cm-1": 31, "speed_km_per_s": 4.3, "lifetime_ps": 69, "percent_of_heat": 1.7}, {"branch": 3, "at": "q = (0, 1/17, 1/17)", "equivalent_wavevectors": 4, "frequency_cm-1": 24, "speed_km_per_s": 3.8, "lifetime_ps": 70, "percent_of_heat": 1.3}, {"branch": 2, "at": "q = (1/7, 1/17, −1/17)", "equivalent_wavevectors": 4, "frequency_cm-1": 17, "speed_km_per_s": 2.4, "lifetime_ps": 170, "percent_of_heat": 1.3}, {"branch": 2, "at": "q = (0, 1/17, 0)", "equivalent_wavevectors": 2, "frequency_cm-1": 11, "speed_km_per_s": 2.3, "lifetime_ps": 260, "percent_of_heat": 1.1}], "heat_capacity_weighted_anharmonic_linewidth_percent_of_frequency": 2.0, "cubic_forces_at_classical_thermal_displacements_percent_of_harmonic": 18, "four_phonon_percent_of_heat_carrying_phonons_scattering": 11, "tunnelling_percent_of_conductivity": 1}, "structure": {"cell": {"a": 11.594, "b": 3.958, "c": 4.374, "beta": 110.69}, "sites": [["In", "4i", 0.1166, 0, 0.4802], ["S", "4i", 0.3429, 0, 0.8473]], "relaxed_in": "r²SCAN+rVV10", "starting_structure": "a calculated one from the Alexandria database"}, "ground_state": {"method": "r²SCAN+rVV10", "program": "dft", "energy_above_hull_meV_per_atom": 11, "magnetic_order": "none"}, "notes_on_the_results": {"notes": ["The direction of the lowest principal value lies 1° from the normal to a and b.", "The conductivity would be 14% higher without four-phonon scattering, and 4% lower in the relaxation-time approximation.", "Our own correction for the longest sound waves, which phono3py's mesh samples poorly, gives 9% of the conductivity.", "By the fitted force constants, the lowest optical mode at Γ is 63 cm⁻¹, moving the atoms mostly along c, with 94% of its kinetic energy on In; and the lowest mode of the waves that double the cell, at the zone-boundary point q = (1, 0, 0), is 40 cm⁻¹, moving the atoms mostly along b, with 85% of its kinetic energy on In and 15% on S. A mode can be low because its atoms are heavy, so these shares needn't show which atom is held most loosely.", "A separate calculation of its harmonic spectrum, by frozen waves, found no imaginary mode at its own wavevectors.", "The remaining notes are on the crystal's structure and ground state.", "The crystal lies 11 meV per atom above another structure of this formula, a measured one (COD 1540925) in space group Pnnm."]}, "run_times": {"this_property": ["Drawing of randomly displaced supercells: 1 s on 4 vCPUs (AMD EPYC).", "r²SCAN+rVV10 single point, 74 runs: from 4 s (32 atoms, 2×2×2 k-mesh) to 26 s (32 atoms, 24 k-points) on 16 vCPUs, summing to 13 min.", "r²SCAN+rVV10 single point, 122 runs: from 8 s (16 atoms, 12 k-points) to 35 s (28 atoms, 10 k-points) on 4 vCPUs (Intel Xeon), summing to 38 min.", "r²SCAN DFPT permittivity and Born charges with their ground state (4 atoms, 147 k-points, further k-points of its own for the field's response): 65 s on 4 vCPUs (Intel Xeon).", "phono3py and FourPhonon, phonon Boltzmann transport with three-phonon scattering and randomly sampled four-phonon processes, after a fit of force constants to given forces (4 atoms, 4,046 three-phonon q-points): 6.3 min on 16 vCPUs (Intel Xeon).", "Together these used 7.8 vCPU-hours."]}}